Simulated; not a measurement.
{"material": "amorphous Al₂Sn₂O₇ on 3C-SiC", "family": "amorphous insulators on silicon, germanium and other cubic channels", "design": {"channel": "3C-SiC", "host": "Sn", "guest": "Al", "share": 0.5, "nitrogen": 0}, "what": "one cell of amorphous Al₂Sn₂O₇", "formula": "Al22Sn22O77", "method": "Quenched from the melt with the learned potential PET-MAD, which also gave the vibrations, and relaxed with its cell in r²SCAN (our DFT code). The gap with vibrations is from one snapshot, so its difference from the gap at rest is noisy. A gap is at Γ. It passes over one filled level for every 20 anions, and up to as many empty ones that are spread over fewer than ten atoms. The optical permittivity is from r²SCAN in VASP.", "check_against_measurements": {"summary": "This method failed its check, against internal photoemission from one group on 12 channels and photoemission from seven groups on silicon. Between channels, a change in the insulator's conduction edge over the channel's valence edge was 0.68 eV off (root mean square), where 0.5 was allowed and predicting no change gives 0.70. A change of insulator was 0.69 eV off for electrons, against 0.64, and 0.87 for holes, against 0.92. Without silica, both were about twice as far off as predicting no change. Against internal photoemission, the conduction edges of insulators other than silica lay 0.5 eV too low on silicon, on average, and 0.5 eV too high on germanium. Barriers for holes were 0.7 eV too high on average, and Al₂O₃'s and HfO₂'s on silicon 0.9 to 2.3 eV too high. Nine of the alloy channels weren't compared, SiGe among them. The channel's gap, which the barrier for electrons subtracts, is unchecked, as are the density, the permittivity and the bonds.", "properties": {}}, "caveats": ["By our own rule, a cell is partly crystallised if its cations' strongest Bragg peak is over half a perfect crystal's. Glassy ones have 0.15 to 0.4 of it, and some lie between.", "The hybrid's gaps of these glasses can miss those of real films by about 2 eV either way. Silica's is 9.9 eV against a measured 8.9 (Afanas'ev and Stesmans, 2000)."], "quench_ps": 13.8, "partly_crystallised": false, "density_g_cm3": 4.749, "optical_permittivity_zz": 3.348, "gap_ev": {"r2scan": 2.099, "hse06": 3.14, "dielectric_dependent_pbe0": 4.349, "dielectric_dependent_pbe0_with_vibrations": 4.216}, "cations": {"Al": {"anions_around": 4.545, "median_bond_angstrom": 1.807}, "Sn": {"anions_around": 5.682, "median_bond_angstrom": 2.068}}, "largest_force_left_ev_angstrom": 0.048, "structure_from_learned_potential": {"lattice_angstrom": [[11.569, 0.0, 0.0], [0.0, 11.569, 0.0], [0.0, 0.0, 11.569]], "sites_fractional": [["O", 0.6679, 0.0916, 0.2058], ["Al", 0.5626, 0.5069, 0.4902], ["O", 0.856, 0.7423, 0.5057], ["O", 0.2908, 0.5949, 0.1474], ["Al", 0.5708, 0.6397, 0.9664], ["O", 0.2976, 0.6002, 0.5621], ["Al", 0.1619, 0.3305, 0.9723], ["O", 0.9778, 0.9656, 0.4946], ["O", 0.0516, 0.191, 0.4836], ["Al", 0.3746, 0.7132, 0.4798], ["O", 0.4182, 0.0039, 0.6542], ["O", 0.5186, 0.1808, 0.4581], ["O", 0.909, 0.4055, 0.6113], ["O", 0.7915, 0.0928, 0.4958], ["O", 0.5379, 0.6544, 0.1063], ["O", 0.6683, 0.346, 0.617], ["O", 0.2205, 0.8803, 0.2162], ["O", 0.0257, 0.6861, 0.1109], ["Sn", 0.448, 0.6445, 0.246], ["Sn", 0.1546, 0.0582, 0.9478], ["O", 0.4453, 0.7476, 0.6223], ["O", 0.0703, 0.5515, 0.7268], ["O", 0.2062, 0.7529, 0.0063], ["O", 0.258, 0.6933, 0.7666], ["O", 0.8196, 0.2875, 0.3965], ["Al", 0.4542, 0.1404, 0.5929], ["Sn", 0.5759, 0.9547, 0.296], ["O", 0.7037, 0.5496, 0.9677], ["Al", 0.0542, 0.5321, 0.3578], ["Al", 0.2832, 0.4628, 0.4992], ["O", 0.7135, 0.5304, 0.4697], ["Sn", 0.2551, 0.4323, 0.2125], ["O", 0.4428, 0.6399, 0.8804], ["Al", 0.1744, 0.1061, 0.5036], ["Sn", 0.8639, 0.5755, 0.5298], ["O", 0.1925, 0.3831, 0.594], ["O", 0.9574, 0.6065, 0.9249], ["Sn", 0.0179, 0.9296, 0.665], ["O", 0.3025, 0.7075, 0.3387], ["Sn", 0.4017, 0.6048, 0.7113], ["O", 0.4623, 0.8844, 0.875], ["O", 0.1077, 0.4707, 0.9911], ["O", 0.1568, 0.1375, 0.1655], ["Sn", 0.624, 0.1655, 0.823], ["O", 0.895, 0.4235, 0.0735], ["Sn", 0.0376, 0.7882, 0.9653], ["O", 0.9149, 0.3839, 0.8521], ["Al", 0.5982, 0.8729, 0.8181], ["O", 0.5475, 0.1614, 0.9702], ["Al", 0.9182, 0.1605, 0.4239], ["Sn", 0.1796, 0.715, 0.1983], ["O", 0.465, 0.8279, 0.2572], ["O", 0.9679, 0.8887, 0.261], ["O", 0.638, 0.3539, 0.8241], ["O", 0.7256, 0.8791, 0.2513], ["Sn", 0.2788, 0.2927, 0.7177], ["Al", 0.1233, 0.6926, 0.6942], ["O", 0.0897, 0.7845, 0.577], ["O", 0.0609, 0.9452, 0.0442], ["O", 0.8651, 0.8261, 0.9322], ["O", 0.1657, 0.0131, 0.6288], ["O", 0.2996, 0.2718, 0.299], ["O", 0.854, 0.0757, 0.0377], ["Al", 0.5312, 0.383, 0.7093], ["Sn", 0.8483, 0.001, 0.8706], ["O", 0.7062, 0.4814, 0.2179], ["O", 0.0425, 0.5557, 0.5144], ["O", 0.2324, 0.9278, 0.8389], ["Sn", 0.8264, 0.003, 0.1979], ["O", 0.4664, 0.2391, 0.7129], ["O", 0.0812, 0.4843, 0.21], ["Al", 0.0397, 0.4814, 0.8561], ["Sn", 0.684, 0.23, 0.4913], ["Al", 0.6128, 0.1939, 0.1007], ["O", 0.425, 0.4644, 0.2562], ["O", 0.9378, 0.108, 0.2789], ["O", 0.6163, 0.3714, 0.3928], ["O", 0.384, 0.4311, 0.7531], ["O", 0.3124, 0.0694, 0.0166], ["O", 0.0395, 0.7872, 0.7868], ["O", 0.5474, 0.526, 0.6471], ["Al", 0.3321, 0.9086, 0.3252], ["Sn", 0.7873, 0.3974, 0.7367], ["O", 0.4135, 0.0369, 0.2745], ["Al", 0.0575, 0.4456, 0.6154], ["Sn", 0.0952, 0.0059, 0.2434], ["O", 0.2037, 0.0128, 0.3844], ["O", 0.3835, 0.8696, 0.4655], ["O", 0.2009, 0.4743, 0.3763], ["Sn", 0.3308, 0.1587, 0.1606], ["O", 0.0156, 0.0245, 0.8261], ["O", 0.0711, 0.6875, 0.3356], ["O", 0.8005, 0.576, 0.7184], ["O", 0.6026, 0.9518, 0.4725], ["O", 0.6231, 0.8833, 0.6694], ["O", 0.4251, 0.4077, 0.4931], ["O", 0.272, 0.3221, 0.0745], ["O", 0.6512, 0.7411, 0.8763], ["Al", 0.7161, 0.9866, 0.5941], ["Al", 0.0053, 0.5314, 0.0855], ["Al", 0.2826, 0.0183, 0.7264], ["Sn", 0.8848, 0.2586, 0.9852], ["O", 0.3013, 0.1809, 0.5702], ["O", 0.6335, 0.1154, 0.651], ["O", 0.7251, 0.2933, 0.0592], ["O", 0.9018, 0.5074, 0.3637], ["O", 0.8429, 0.9562, 0.6943], ["O", 0.0556, 0.2179, 0.979], ["O", 0.4975, 0.6291, 0.4184], ["Al", 0.4947, 0.8871, 0.5765], ["Al", 0.7643, 0.4359, 0.3472], ["O", 0.1546, 0.3597, 0.8216], ["O", 0.251, 0.1473, 0.8067], ["Al", 0.7433, 0.4484, 0.0824], ["Sn", 0.8053, 0.6656, 0.8692], ["Sn", 0.4626, 0.3137, 0.3413], ["Sn", 0.9886, 0.8099, 0.425], ["O", 0.4927, 0.2411, 0.1818], ["Sn", 0.3282, 0.7901, 0.8956], ["O", 0.8055, 0.1822, 0.8408], ["O", 0.6761, 0.9936, 0.8696]]}, "structure_after_r2scan": {"lattice_angstrom": [[11.523, 0.117, -0.068], [0.117, 11.57, 0.157], [-0.068, 0.157, 11.641]], "sites_fractional": [["O", 0.6668, 0.0902, 0.2047], ["Al", 0.5614, 0.5025, 0.4898], ["O", 0.8511, 0.744, 0.4981], ["O", 0.2859, 0.5994, 0.1545], ["Al", 0.5717, 0.6393, 0.9675], ["O", 0.299, 0.6009, 0.5607], ["Al", 0.1634, 0.3262, 0.9761], ["O", 0.9734, 0.9672, 0.4895], ["O", 0.0519, 0.1888, 0.4824], ["Al", 0.3768, 0.7133, 0.4788], ["O", 0.4196, 0.9998, 0.6532], ["O", 0.5187, 0.18, 0.4599], ["O", 0.9093, 0.4107, 0.614], ["O", 0.7895, 0.0905, 0.4981], ["O", 0.5298, 0.6569, 0.1034], ["O", 0.6691, 0.3408, 0.6202], ["O", 0.2171, 0.8879, 0.2144], ["O", 0.0257, 0.6863, 0.1063], ["Sn", 0.4458, 0.645, 0.2453], ["Sn", 0.1546, 0.0559, 0.9384], ["O", 0.4508, 0.743, 0.6201], ["O", 0.0707, 0.5524, 0.7281], ["O", 0.2092, 0.7538, 0.0052], ["O", 0.2596, 0.6943, 0.7634], ["O", 0.8206, 0.2866, 0.4019], ["Al", 0.4588, 0.1385, 0.5964], ["Sn", 0.578, 0.9529, 0.2974], ["O", 0.7048, 0.5492, 0.9711], ["Al", 0.053, 0.534, 0.3575], ["Al", 0.2838, 0.4643, 0.5008], ["O", 0.7126, 0.5262, 0.4709], ["Sn", 0.253, 0.434, 0.215], ["O", 0.4456, 0.6361, 0.8779], ["Al", 0.1794, 0.1087, 0.5032], ["Sn", 0.862, 0.5772, 0.5254], ["O", 0.1925, 0.3849, 0.5955], ["O", 0.9577, 0.6043, 0.9239], ["Sn", 0.0167, 0.9324, 0.6608], ["O", 0.3022, 0.7195, 0.3374], ["Sn", 0.4032, 0.6032, 0.7105], ["O", 0.4629, 0.8817, 0.8793], ["O", 0.1074, 0.4667, 0.9923], ["O", 0.1543, 0.1466, 0.1756], ["Sn", 0.6246, 0.1664, 0.8236], ["O", 0.8974, 0.4202, 0.0736], ["Sn", 0.0392, 0.7888, 0.9608], ["O", 0.9143, 0.3834, 0.8523], ["Al", 0.5977, 0.8753, 0.8197], ["O", 0.5482, 0.1648, 0.9696], ["Al", 0.9175, 0.1548, 0.4268], ["Sn", 0.1749, 0.7232, 0.1981], ["O", 0.4702, 0.8264, 0.2568], ["O", 0.972, 0.8922, 0.2584], ["O", 0.6385, 0.3556, 0.8243], ["O", 0.7304, 0.8784, 0.2566], ["Sn", 0.2799, 0.292, 0.72], ["Al", 0.1221, 0.6937, 0.6949], ["O", 0.0852, 0.7851, 0.5761], ["O", 0.0598, 0.9444, 0.032], ["O", 0.8653, 0.8253, 0.9275], ["O", 0.1664, 0.0098, 0.6245], ["O", 0.2995, 0.273, 0.3033], ["O", 0.854, 0.0742, 0.0366], ["Al", 0.531, 0.3809, 0.7094], ["Sn", 0.8508, 0.001, 0.8691], ["O", 0.7078, 0.4775, 0.2185], ["O", 0.042, 0.5595, 0.5135], ["O", 0.2355, 0.927, 0.8361], ["Sn", 0.8267, 0.003, 0.1972], ["O", 0.4676, 0.2368, 0.7159], ["O", 0.0788, 0.4849, 0.2116], ["Al", 0.0393, 0.4793, 0.8567], ["Sn", 0.6841, 0.2296, 0.4946], ["Al", 0.6104, 0.196, 0.1004], ["O", 0.4244, 0.465, 0.2559], ["O", 0.9323, 0.11, 0.2803], ["O", 0.6155, 0.3713, 0.3944], ["O", 0.3839, 0.4295, 0.7515], ["O", 0.3053, 0.0812, 0.0174], ["O", 0.0416, 0.7893, 0.785], ["O", 0.5474, 0.5222, 0.645], ["Al", 0.334, 0.9031, 0.3228], ["Sn", 0.7858, 0.4017, 0.7363], ["O", 0.4131, 0.0341, 0.2725], ["Al", 0.0576, 0.4499, 0.6171], ["Sn", 0.0946, 0.0151, 0.2537], ["O", 0.2069, 0.0127, 0.3884], ["O", 0.3871, 0.869, 0.4645], ["O", 0.2018, 0.4776, 0.3774], ["Sn", 0.328, 0.1611, 0.1641], ["O", 0.015, 0.0295, 0.8162], ["O", 0.0681, 0.6896, 0.3333], ["O", 0.7974, 0.5795, 0.7199], ["O", 0.6047, 0.9486, 0.4733], ["O", 0.6238, 0.8806, 0.6722], ["O", 0.4252, 0.4055, 0.4937], ["O", 0.2732, 0.3251, 0.0798], ["O", 0.6511, 0.7421, 0.8798], ["Al", 0.7147, 0.9838, 0.5952], ["Al", 0.0053, 0.5307, 0.0832], ["Al", 0.2834, 0.0169, 0.7216], ["Sn", 0.8848, 0.2565, 0.985], ["O", 0.303, 0.1802, 0.5742], ["O", 0.6304, 0.1127, 0.6516], ["O", 0.7258, 0.292, 0.0599], ["O", 0.9011, 0.5077, 0.3646], ["O", 0.8424, 0.9543, 0.6937], ["O", 0.0568, 0.2147, 0.9778], ["O", 0.4954, 0.6259, 0.4162], ["Al", 0.4967, 0.884, 0.576], ["Al", 0.7659, 0.4335, 0.3494], ["O", 0.1577, 0.3581, 0.8252], ["O", 0.2488, 0.1431, 0.8005], ["Al", 0.7457, 0.445, 0.0852], ["Sn", 0.8044, 0.6648, 0.8694], ["Sn", 0.4629, 0.3128, 0.3418], ["Sn", 0.9866, 0.8113, 0.4236], ["O", 0.4915, 0.2412, 0.1834], ["Sn", 0.3301, 0.7856, 0.8936], ["O", 0.8058, 0.1821, 0.8404], ["O", 0.6767, 0.9942, 0.868]]}, "run_times": ["r²SCAN and HSE06 on the channel's crystal in our DFT code (8 atoms): 9 s on 16 vCPUs (AMD EPYC).", "melt, quench and vibrations of the glass with PET-MAD, 6 runs (121 atoms): 2,527 to 3,013 s each on 4 vCPUs (AMD EPYC).", "r²SCAN relaxation of the glass in our DFT code, 6 runs (121 atoms): 102 to 208 s each on 16 vCPUs (AMD EPYC, Intel Xeon).", "levels of the glass in our DFT code, once with HSE06 and twice with dielectric-dependent PBE0, 6 runs (121 atoms): 276 to 430 s each on 16 vCPUs (AMD EPYC, Intel Xeon).", "melt and quench of the insulator on the channel with PET-MAD, 10 runs (238 atoms): 495 to 1,336 s each on 16 vCPUs (AMD EPYC, Intel Xeon).", "r²SCAN relaxation of the stack in our DFT code, 10 runs (238 atoms): 74 to 360 s each on 16 vCPUs (AMD EPYC, Intel Xeon)."]}